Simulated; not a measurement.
{"formula": "Cs2NaBiCl6", "space_group": "Fm-3m", "property": "formation and cohesive energy", "units": {"formation energy": "eV per atom", "cohesive energy": "eV per atom"}, "notes": ["The measured volume is a single paper's, mostly at room temperature, and other papers' can differ from it by 1 or 2%.", "These energies are for 0 K, without zero-point motion, and without spin–orbit coupling unless their method names it.", "The starting structure is a measured one from the Crystallography Open Database, with 10 atoms in the primitive cell.", "A method without structure_from relaxed the crystal itself. Its time sums all of its runs on this crystal, with any search of magnetic orders. A method with structure_from starts from that ground state, whose runs its time leaves out, and so does one with relaxed_again_from, which then relaxes the crystal by its own method. Runs on elements and free atoms, which many crystals share, are mostly left out too. Machines differ, so like runs' times can differ severalfold. K-points are counted before symmetry."], "calculated": {"the local density approximation": [{"method": "LDA", "program": "our DFT code", "notes": ["Its PAW files were made for PBE, and in tests two programs' LDA formation energies typically differed by 0.01 eV per atom, and by 0.02 in oxides."], "values": {"formation energy": -1.795}, "volume_above_measured_percent": -7.8, "vCPU_hours": 0.034, "longest_run": "Our DFT code, LDA relaxation (10 atoms, 3×3×3 k-mesh, 5 steps): 11 s on 4 vCPUs (AMD EPYC)"}], "GGAs": [{"method": "BLYP", "program": "our DFT code", "values": {"formation energy": -1.684}, "volume_above_measured_percent": 12.1, "vCPU_hours": 0.041, "longest_run": "Our DFT code, BLYP relaxation (10 atoms, 3×3×3 k-mesh, 6 steps): 12 s on 4 vCPUs (AMD EPYC)"}, {"method": "PBE", "program": "VASP 6.6.1", "values": {"formation energy": -1.653}, "volume_above_measured_percent": 6.1}, {"method": "PBE", "program": "our DFT code", "values": {"formation energy": -1.661}, "volume_above_measured_percent": 6.0, "vCPU_hours": 0.036, "longest_run": "Our DFT code, PBE relaxation (10 atoms, 3×3×3 k-mesh, 5 steps): 11 s on 4 vCPUs (AMD EPYC)"}, {"method": "PBEsol", "program": "our DFT code", "values": {"formation energy": -1.669}, "volume_above_measured_percent": -0.9, "vCPU_hours": 0.029, "longest_run": "Our DFT code, PBEsol single point (10 atoms, 3×3×3 k-mesh, spin-polarised): 7 s on 4 vCPUs (AMD EPYC)"}, {"method": "PBEsol", "program": "VASP 6.6.1", "values": {"formation energy": -1.661}, "volume_above_measured_percent": -0.8}, {"method": "revPBE", "program": "our DFT code", "values": {"formation energy": -1.597}, "volume_above_measured_percent": 14.4, "vCPU_hours": 0.047, "longest_run": "Our DFT code, revPBE relaxation (10 atoms, 3×3×3 k-mesh, 5 steps): 12 s on 4 vCPUs (AMD EPYC)"}, {"method": "RPBE", "program": "our DFT code", "values": {"formation energy": -1.613}, "volume_above_measured_percent": 15.9, "vCPU_hours": 0.037, "longest_run": "Our DFT code, RPBE relaxation (10 atoms, 3×3×3 k-mesh, 6 steps): 8 s on 4 vCPUs (AMD EPYC)"}], "GGAs with dispersion forces": [{"method": "BEEF-vdW", "program": "VASP 6.6.1", "values": {"formation energy": -1.805}, "volume_above_measured_percent": 8.4}, {"method": "optB86b-vdW", "program": "VASP 6.6.1", "values": {"formation energy": -1.833}, "volume_above_measured_percent": -0.7}, {"method": "optB88-vdW", "program": "VASP 6.6.1", "values": {"formation energy": -1.876}, "volume_above_measured_percent": -0.4}, {"method": "PBE+D3", "program": "our DFT code", "values": {"formation energy": -1.774}, "volume_above_measured_percent": 0.8, "vCPU_hours": 0.03, "longest_run": "Our DFT code, PBE+D3 relaxation (10 atoms, 3×3×3 k-mesh, 3 steps): 9 s on 4 vCPUs (AMD EPYC)"}, {"method": "rev-vdW-DF2", "program": "VASP 6.6.1", "values": {"formation energy": -1.792}, "volume_above_measured_percent": -0.2}, {"method": "revPBE+D3", "program": "our DFT code", "values": {"formation energy": -1.792}, "volume_above_measured_percent": 3.2, "vCPU_hours": 0.032, "longest_run": "Our DFT code, revPBE+D3 single point (10 atoms, 3×3×3 k-mesh, spin-polarised): 7 s on 4 vCPUs (AMD EPYC)"}, {"method": "rVV10", "program": "VASP 6.6.1", "values": {"formation energy": -1.824}, "volume_above_measured_percent": -0.4}, {"method": "vdW-DF-cx", "program": "VASP 6.6.1", "values": {"formation energy": -1.787}, "volume_above_measured_percent": 0.5}, {"method": "vdW-DF2", "program": "VASP 6.6.1", "values": {"formation energy": -1.894}, "volume_above_measured_percent": 5.9}, {"method": "vdW-DF3-opt2", "program": "VASP 6.6.1", "values": {"formation energy": -1.811}, "volume_above_measured_percent": -1.8}], "meta-GGAs": [{"method": "LAK", "program": "VASP 6.6.1", "values": {"formation energy": -1.956}, "volume_above_measured_percent": -0.5}, {"method": "MS2", "program": "VASP 6.6.1", "values": {"formation energy": -1.736}, "volume_above_measured_percent": 0.9}, {"method": "revTPSS", "program": "VASP 6.6.1", "notes": ["In our tests this functional took one or more elements, which it isn't run on, to energies that seem too low by over 0.1 eV per atom. A compound could do the same."], "values": {"formation energy": -1.674}, "volume_above_measured_percent": 3.9}, {"method": "r²SCAN", "program": "our DFT code", "values": {"formation energy": -1.875, "cohesive energy": 3.13}, "volume_above_measured_percent": 1.1, "vCPU_hours": 0.044, "longest_run": "Our DFT code, r²SCAN relaxation (10 atoms, 3×3×3 k-mesh, 4 steps): 12 s on 4 vCPUs (AMD EPYC)"}, {"method": "r²SCAN", "program": "VASP 6.6.1", "values": {"formation energy": -1.871, "cohesive energy": 3.11}, "volume_above_measured_percent": 0.7}, {"method": "r²SCAN", "program": "ABINIT 10.8.3", "values": {"formation energy": -1.87}, "volume_above_measured_percent": 1.4}, {"method": "r²SCAN+D3", "program": "our DFT code", "values": {"formation energy": -1.933}, "volume_above_measured_percent": -1.3, "vCPU_hours": 0.038, "longest_run": "Our DFT code, r²SCAN+D3 single point (10 atoms, 3×3×3 k-mesh, spin-polarised): 9 s on 4 vCPUs (AMD EPYC)"}, {"method": "r²SCAN+D4", "program": "our DFT code", "values": {"formation energy": -1.913}, "volume_above_measured_percent": -0.4, "vCPU_hours": 0.031, "longest_run": "Our DFT code, r²SCAN+D4 relaxation (10 atoms, 3×3×3 k-mesh, 5 steps): 7 s on 4 vCPUs (AMD EPYC)"}, {"method": "r²SCAN+rVV10", "program": "our DFT code", "values": {"formation energy": -1.939, "cohesive energy": 3.25}, "volume_above_measured_percent": -2.1, "vCPU_hours": 0.039, "longest_run": "Our DFT code, r²SCAN+rVV10 relaxation (10 atoms, 3×3×3 k-mesh, 5 steps): 9 s on 4 vCPUs (AMD EPYC)"}, {"method": "r²SCAN-L", "program": "VASP 6.6.1", "notes": ["In our tests this functional took one or more elements, which it isn't run on, to energies that seem too low by over 0.1 eV per atom. A compound could do the same."], "values": {"formation energy": -1.828}, "volume_above_measured_percent": -0.5}, {"method": "SCAN", "program": "VASP 6.6.1", "values": {"formation energy": -1.85}, "volume_above_measured_percent": -0.7}, {"method": "r²SCAN+rVV10, corrected for spin–orbit coupling", "program": "our DFT code", "structure_from": "r²SCAN+rVV10", "spin_orbit_shift_from": {"formation energy": "r²SCAN+rVV10+SOC in our DFT code"}, "values": {"formation energy": -1.894}, "vCPU_hours": 0.053, "longest_run": "Our DFT code, r²SCAN+rVV10+SOC single point with band energies (10 atoms, 3×3×3 k-mesh, with a search for the band edges over many further k-points): 7 s on 16 vCPUs (AMD EPYC)"}, {"method": "r²SCAN, corrected for spin–orbit coupling", "program": "our DFT code", "structure_from": "r²SCAN", "spin_orbit_shift_from": {"formation energy": "r²SCAN+SOC in our DFT code"}, "values": {"formation energy": -1.829}, "vCPU_hours": 0.089, "longest_run": "Our DFT code, r²SCAN+SOC single point with band energies (10 atoms, 3×3×3 k-mesh, bands at 10 k-points): 13 s on 16 vCPUs (AMD EPYC)"}], "hybrid functionals": [{"method": "B3LYP", "program": "our DFT code", "values": {"formation energy": -1.763}, "volume_above_measured_percent": 8.2, "vCPU_hours": 0.18, "longest_run": "Our DFT code, B3LYP relaxation (10 atoms, 2×2×2 k-mesh, 5 steps): 17 s on 16 vCPUs (Intel Xeon)"}, {"method": "HSE06", "program": "our DFT code", "values": {"formation energy": -1.716}, "volume_above_measured_percent": 3.8, "vCPU_hours": 0.17, "longest_run": "Our DFT code, HSE06 relaxation (10 atoms, 2×2×2 k-mesh, 5 steps): 15 s on 16 vCPUs (Intel Xeon)"}, {"method": "HSE06", "program": "VASP 6.6.1", "values": {"formation energy": -1.707}, "volume_above_measured_percent": 3.9}, {"method": "HSE06+D3", "program": "our DFT code", "values": {"formation energy": -1.857}, "volume_above_measured_percent": -2.5, "vCPU_hours": 0.22, "longest_run": "Our DFT code, HSE06 single point with band energies (10 atoms, 16 k-points, bands at 2 k-points): 22 s on 16 vCPUs (AMD EPYC)"}, {"method": "HSEsol", "program": "our DFT code", "values": {"formation energy": -1.731}, "volume_above_measured_percent": -0.8, "vCPU_hours": 0.31, "longest_run": "Our DFT code, HSEsol relaxation (10 atoms, 2×2×2 k-mesh, 5 steps): 35 s on 16 vCPUs (AMD EPYC)"}, {"method": "PBE0", "program": "our DFT code", "values": {"formation energy": -1.728}, "volume_above_measured_percent": 3.7, "vCPU_hours": 0.18, "longest_run": "Our DFT code, PBE0 relaxation (10 atoms, 2×2×2 k-mesh, 5 steps): 17 s on 16 vCPUs (AMD EPYC)"}, {"method": "r²SCAN0", "program": "our DFT code", "values": {"formation energy": -1.873}, "volume_above_measured_percent": 0.5, "vCPU_hours": 0.17, "longest_run": "Our DFT code, r²SCAN0 relaxation (10 atoms, 2×2×2 k-mesh, 4 steps): 14 s on 16 vCPUs (Intel Xeon)"}, {"method": "r²SCANh", "program": "our DFT code", "values": {"formation energy": -1.875}, "volume_above_measured_percent": 0.9, "vCPU_hours": 0.16, "longest_run": "Our DFT code, r²SCANh relaxation (10 atoms, 2×2×2 k-mesh, 3 steps): 13 s on 16 vCPUs (Intel Xeon)"}, {"method": "HSE06, corrected for spin–orbit coupling", "program": "our DFT code", "structure_from": "HSE06", "spin_orbit_shift_from": {"formation energy": "r²SCAN+SOC in our DFT code"}, "values": {"formation energy": -1.67}, "vCPU_hours": 0.28, "longest_run": "Our DFT code, HSE06+SOC single point with band energies (10 atoms, 16 k-points, bands at 2 k-points): 46 s on 16 vCPUs (AMD EPYC)"}]}, "without_a_value": [{"methods": ["AM05 in VASP"], "why": "It ran, and gave no value of this that we count. Its report says: Elemental Cl couldn't be calculated in AM05, so there is no formation energy."}, {"methods": ["OFR2 in VASP"], "why": "Our set-up doesn't run it."}]}